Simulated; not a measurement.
{"formula": "AgGaS2", "space_group": "Pna2_1", "property": "point defect", "of": {"defect": "Sr on Ag's site"}, "method": {"name": "HSE06 supercell at one k-point, with the atoms held where r²SCAN left them after a search in PBEsol, and corrected for its size", "program": "VASP 6.6.1, with our DFT code for the band gap and the permittivities, and pydefect 0.10.1 for the correction"}, "notes": ["Charges from +1 to −1 were calculated, in a supercell of 64 atoms whose images lie 12.3 Å apart. There, at one mean-value k-point, away from Γ, VASP relaxed eleven defect structures with PBEsol, and then, with r²SCAN, the best at each charge that the defect held. A relaxation stops, often at its first step in the second functional, once it is predicted to gain under 4 meV more in the first or 8 meV in the second, and that gain is counted. One that runs out of steps may have up to 50 meV left. The size correction (after Kumagai and Oba) uses a static permittivity of 8.7 to 9.1 by axis.", "Only the nearest neighbours are listed, so longer bonds may be left out.", "A shallow level's depth isn't the hybrid's own, since the model takes its mass and permittivity from the study in r²SCAN.", "The remaining notes are on the crystal's structure and ground state.", "r²SCAN puts Cu's and Ag's filled d levels too high, so such a compound's gap is typically 0.6 to 1.1 eV too narrow, and can close."], "caution": "Some of these results are doubtful; see the notes after them.", "structure": {"cell": {"a": 6.631, "b": 8.043, "c": 6.478}, "sites": [["Ag", "4a", 0.0856, 0.1263, 0], ["Ga", "4a", 0.0689, 0.6261, 0.008], ["S", "4a", 0.0589, 0.6083, 0.6545], ["S", "4a", 0.1001, 0.1404, 0.6097]], "relaxed_in": "r²SCAN", "starting_structure": "a guess, made by putting other elements into another crystal's structure, and relaxing or resizing it with learned potentials"}, "values": {"host_band_gap_eV": 2.38, "stable_charges": [1, 0], "transition_levels": [{"charges": "+1/0", "above_valence_band_eV": 2.35, "below_conduction_band_eV": 0.03, "kind": "shallow donor"}]}, "ground_state": {"method": "r²SCAN", "program": "our DFT code", "energy_above_hull_meV_per_atom": 0, "magnetic_order": "none"}, "notes_on_the_results": {"notes": ["VASP then ran HSE06 on three of the defect's structures and on the perfect cell, with the atoms held. Those are the states that were stable in r²SCAN or might become so, and the hybrid hasn't tested any other charge. The valence-band top is the perfect cell's highest level, moved by r²SCAN's step from its k-point to the true top, and the gap of 2.4 eV is HSE06's by our DFT code.", "As the Fermi level rises through the gap, the defect's charge goes from +1 to 0. (+1/0) is shallow: no deeper state of its electron was found, and a hydrogen-like model with a calculated band mass of 0.19 free-electron masses binds it by roughly 0.033 eV. No negative state was found to be stable in the gap (though the crossing (+1/−1) lies only 0.30 eV inside the conduction band).", "Counting from the valence-band top, the study from r²SCAN's energies, in the same gap, has (+1/0) shallow, about 0.033 eV from the conduction-band bottom by a hydrogen-like model.", "At a charge of +1, it has 4 S at 2.78 to 2.85 Å, where Ag had 4 S at 2.53 to 2.57 Å, and lies 0.3 Å off the site.", "In HSE06 some of the charge is in a band at a charge of 0, so that state is left out.", "At a charge of −1 the extra electrons spread widely from each of the search's usual starting structures that settled in PBEsol, whose conduction band lies too low. So four distorted starting structures were relaxed again at a k-point where that band lies 0.39 eV higher. The lowest structure that kept those electrons localised was relaxed in r²SCAN at the usual k-point, and kept them there too.", "These further numbers aren't settled. A state at a charge of 0 isn't counted, since some of the charge is in a band. If it is counted, then by HSE06's own states, at +1, 0 and −1, (+1/0) lies 0.61 eV inside the conduction band. The energy of so spread an electron depends on the cell. At its one k-point, the perfect crystal's lowest empty level lies 0.90 eV above the conduction-band bottom, and the electron gains up to 0.09 eV by exchange with itself.", "Another form of this crystal is 3 meV per atom lower, so this one may be unstable to a distortion that this supercell can't hold."], "on_the_method": {"known_error": "Twenty donors' levels were 0.13 eV from measured ones on average, but the eight deeper than 0.1 eV were 0.3 off and the worst 1.2."}}, "run_times": {"this_property": ["Our DFT code, r²SCAN single point (16 atoms, 36 k-points): 17 s on 4 vCPUs (AMD EPYC).", "Our DFT code, HSE06 single point with band energies (16 atoms, 36 k-points, bands at 1 k-point): 1.8 min on 16 vCPUs (AMD EPYC).", "Our DFT code, r²SCAN single point with band energies (16 atoms, 64 k-points, bands at 4 k-points): 21 s on 4 vCPUs (AMD EPYC).", "Our DFT code, r²SCAN DFPT Γ-point phonons, permittivity and Born charges with their ground state (16 atoms, 48 k-points, further k-points of its own for the field's response): 1.9 min on 16 vCPUs (AMD EPYC).", "pydefect, finite-size charge corrections, 16 runs: 2 s each on 4 vCPUs, summing to 32 s.", "Its runs, timed or not, include those on the perfect crystal, and the semilocal search for the defect's structures."]}}